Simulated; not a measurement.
{"formula": "Y3Au3Bi4", "space_group": "I-43d", "property": "point defect", "of": {"defect": "Sm on Y's site"}, "method": {"name": "HSE06 supercell at one k-point, with the atoms held where r²SCAN+rVV10 left them after a search in PBEsol, and corrected for its size, with the 4f electrons of Sm held in the core, as many as Sm³⁺ has", "program": "VASP 6.6.1, with our DFT code for the band gap and the permittivities, and pydefect 0.10.1 for the correction", "known_error": "This sort of defect wasn't checked systematically, but donors' levels deeper than 0.1 eV were 0.3 eV from measured ones on average, and anion vacancies' 0.5 eV; any level at which the 4f shell of Sm gains or loses an electron is missing, and so is any charge that needs one."}, "notes": ["Charges from +2 to −2 were calculated, in a supercell of 60 atoms whose images lie 10.1 Å apart. There, at one mean-value k-point, away from Γ, VASP relaxed 15 defect structures with PBEsol, and then, with r²SCAN+rVV10, the best at each charge that the defect held. A relaxation stops, often at its first step in the second functional, once it is predicted to gain under 4 meV more in the first or 8 meV in the second, and that gain is counted. One that runs out of steps may have up to 50 meV left. The size correction (after Kumagai and Oba) uses a static permittivity of 38.", "The 4f electrons of Sm are held in the core, so any band edge, level or trapping that they would bring is left out.", "An electron that might trap itself beside it wasn't sought. Only the nearest neighbours are listed, so longer bonds may be left out.", "The remaining notes are on the crystal's structure and ground state.", "Without spin–orbit coupling, the gap in r²SCAN+rVV10 of a compound of Pb, Bi or Po can be far wider than the real one, as it is in PbTe and Bi₂Te₃.", "With spin–orbit coupling a gap in r²SCAN+rVV10 is usually too narrow, so it needn't be nearer the real one than the gap without."], "caution": "The crystal's structure or ground state is in some doubt; see the notes after the results.", "values": {"host_band_gap_eV": 0.74, "stable_charges": [0], "transition_levels": []}, "structure": {"cell": {"a": 10.061}, "sites": [["Y", "12a", 0.375, 0, 0.25], ["Au", "12b", 0.875, 0, 0.25], ["Bi", "16c", 0.0904, 0.0904, 0.0904]], "relaxed_in": "r²SCAN+rVV10", "starting_structure": "a calculated one from the Alexandria database"}, "ground_state": {"method": "r²SCAN+rVV10", "program": "our DFT code", "energy_above_hull_meV_per_atom": 0, "magnetic_order": "none"}, "notes_on_the_results": {"notes": ["VASP then ran HSE06 on one of the defect's structures and on the perfect cell, with the atoms held. Those are the states that were stable in r²SCAN or might become so, and the hybrid hasn't tested any other charge. The valence-band top is the perfect cell's highest level, moved by r²SCAN's step from its k-point to the true top, and the gap of 0.7 eV is HSE06's by our DFT code. These values leave out spin–orbit coupling, which narrows the ground state's gap by 0.18 eV.", "The defect is neutral at every Fermi level, with no level found in the gap. No positive state was found to be stable in the gap. No negative state was found to be stable in the gap.", "Counting from the valence-band top, the study from r²SCAN+rVV10's energies, in the same gap, has no level in the gap.", "At a charge of 0, it has 4 Au at 3.11 Å and 8 Bi at 3.38 to 3.59 Å, where Y had 4 Au at 3.08 Å and 8 Bi at 3.41 to 3.56 Å.", "The remaining notes are on the crystal's structure and ground state.", "The ground state's band edges weren't searched for again with spin–orbit coupling, so its gap with that may be too wide."]}, "run_times": {"this_property": ["Our DFT code, r²SCAN single point, 2 runs (20 atoms): 17 s (3×3×3 k-mesh) and 31 s (5×5×5 k-mesh) on 4 vCPUs (AMD EPYC).", "Our DFT code, r²SCAN single point with band energies, 3 runs (20 atoms, 4×4×4 k-mesh): from 13 s (bands at 20 k-points) to 18 s (bands at 19 k-points) on 16 vCPUs (AMD EPYC), summing to 47 s.", "Our DFT code, r²SCAN single point with band energies (20 atoms, 32 k-points, bands at 4 k-points): 23 s on 4 vCPUs (AMD EPYC).", "Our DFT code, HSE06 single point with band energies (20 atoms, 3×3×3 k-mesh, bands at 3 k-points): 2.8 min on 16 vCPUs (AMD EPYC).", "Our DFT code, r²SCAN DFPT Γ-point phonons, permittivity and Born charges with their ground state (20 atoms, 5×5×5 k-mesh, further k-points of its own for the field's response): 4.3 min on 16 vCPUs (AMD EPYC).", "pydefect, finite-size charge corrections, 12 runs: 2 to 3 s each on 4 vCPUs (AMD EPYC), summing to 31 s.", "Its runs, timed or not, include those on the perfect crystal, and the semilocal search for the defect's structures."]}}